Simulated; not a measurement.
{"formula": "RbMnTiCl6", "space_group": "C2/c", "property": "relaxed structure and formation energy", "method": {"name": "r²SCAN+U+rVV10 (U = 1.7 eV on Mn and 1.4 eV on Ti)", "program": "dft", "known_error": "On oxides and halides with a U in our tests, it missed measured formation enthalpies by 0.03 eV per atom and volumes by 2% on average. Its competing phases and elements may have used any of our builds. Put on one zero, their energies agreed within 0.13 meV per atom in nine of ten, but about one magnetic run in fifty ended in another state."}, "notes": ["A learned potential took the relaxation's first steps, and DFT finished it. No distortion of lower symmetry was looked for, except any that an order of spins or orbitals brings, so the crystal may be unstable against one.", "The hull is built from a list of measured and predicted phases of these elements, in the same method. Most of those were relaxed by a learned potential and then loosely by DFT, which in a few left the potential's cell as it was.", "The energies of the metals with a U, and of O₂, F₂ and Cl₂, each have a shift that is fitted to measured formation enthalpies.", "A label such as Cl1 counts that element's sites, in the structure's order.", "The crystal's structure is within 0.1 Å of space group P-31c.", "The formation energy is relative to bcc Rb, Mn's fitted energy, Ti's fitted energy and Cl₂'s fitted energy.", "Our list of phases has no other structure of this formula, so none was compared.", "In our tests on five chlorides and bromides, the gap in r²SCAN with a U was up to 1.5 eV too narrow.", "r²SCAN+U+rVV10 can choose the wrong magnetic order, or give one to a crystal that really has none.", "With a U, an order of the d orbitals can distort a crystal far more than it really does."], "caution": "Some of these results are doubtful; see the notes after them.", "values": {"formation_energy_eV_per_atom": -1.903, "energy_above_hull_meV_per_atom": 22, "band_gap_eV": 1.72, "gap_is_direct": true, "least_direct_gap_eV": 1.72, "density_g_per_cm3": 2.57, "volume_Å3_per_atom": 28.83, "magnetic_order": "ferromagnetic", "kind_of_order_is_decided_in_this_method": false, "net_moment_μB_per_formula_unit": 6.0, "dimensions_of_bonding": 3, "is_polar": false, "nearest_neighbours_Å": {"Ti–Cl": 2.43, "Mn–Cl": 2.51, "Rb–Cl": 3.23}, "neighbours": {"Rb": "6 Cl (4 at 3.23 and 2 at 3.24 Å) [RbCl₆ octahedron, angles 80 to 100°]", "Mn": "6 Cl (2 at 2.51 and 4 at 2.54 Å) [MnCl₆ octahedron, angles 80 to 99°]", "Ti": "6 Cl (2 at 2.43, 2 at 2.44 and 2 at 2.46 Å) [TiCl₆ octahedron, angles 84 to 97°]", "Cl1": "1 Ti at 2.44 Å, 1 Mn at 2.54 Å (Ti–Cl–Mn 98°) and 1 Rb at 3.23 Å", "Cl2": "1 Ti at 2.43 Å, 1 Mn at 2.54 Å (Ti–Cl–Mn 97°) and 1 Rb at 3.24 Å", "Cl3": "1 Ti at 2.46 Å, 1 Mn at 2.51 Å (Ti–Cl–Mn 97°) and 1 Rb at 3.23 Å"}, "shortest_distances_of_other_pairs_Å": {"Mn–Ti": 3.72}, "lowest_mixture_of_other_formulas": [{"formula": "Rb3Ti2Cl9", "space_group": "Cmc2_1", "share_of_atoms": 0.389, "formation_energy_eV_per_atom": -2.116, "structure_is_by_analogy": true}, {"formula": "MnCl2", "space_group": "R-3m", "share_of_atoms": 0.333, "formation_energy_eV_per_atom": -1.635, "structure_is_from": "the Materials Project"}, {"formula": "RbTi2Cl7", "space_group": "P2_1/m", "share_of_atoms": 0.278, "formation_energy_eV_per_atom": -2.006, "structure_is_by_analogy": true}], "energy_above_that_mixture_meV_per_atom": 22}, "structure": {"cell": {"a": 6.483, "b": 11.2, "c": 14.295, "beta": 90.27}, "sites": [["Rb", "4a", 0, 0, 0], ["Mn", "4e", 0, 0.3297, 0.25], ["Ti", "4e", 0, 0.6663, 0.25], ["Cl", "8f", 0.1299, 0.4957, 0.8477], ["Cl", "8f", 0.1763, 0.1884, 0.8481], ["Cl", "8f", 0.195, 0.1838, 0.3506]], "relaxed_in": "r²SCAN+U+rVV10 (U = 1.7 eV on Mn and 1.4 eV on Ti)", "before_relaxation": {"source": "a calculated one from the Alexandria database", "space_group": "P-31c", "cell": {"a": 6.548, "c": 14.648}, "sites": [["Rb", "2b", 0, 0, 0], ["Mn", "2c", "1/3", "2/3", 0.25], ["Ti", "2d", "2/3", "1/3", 0.25], ["Cl", "12i", 0.0111, 0.3823, 0.6538]]}}, "notes_on_the_results": {"notes": ["The crystal's relaxation began in space group P-31c with 18 atoms in the primitive cell, and didn't keep that symmetry.", "Through its 6 Cl, Mn shares edges with 3 Ti. Through its 6 Cl, Ti shares edges with 3 Mn. That count leaves out Rb.", "The magnetic order is undecided, since the lowest states are too close to rank with confidence.", "Occupations of the d shells' natural orbitals, out of 1 for each spin, with U = 1.7 eV on Mn and 1.4 eV on Ti: Mn, majority 1.00 × 4, 0.99 and minority 0.09 × 2, 0.03, 0.02 × 2; Ti, majority 0.99, 0.26, 0.23, 0.10 × 2 and minority 0.23, 0.22, 0.09 × 2, 0.06.", "The electrons with a U may settle in several states, and this is the lowest that a search found in this cell. The orbitals with a U have less symmetry than the starting structure, and the atoms were free to follow.", "The band gap is direct, at a point near k = (0.49, 0.11, 0.34). Both edges of the gap belong to the majority spin. The valence bands are as high at the zone-boundary point k = (0.5, 0.5, −0.5), to within 0.01 eV. Here k is in the reciprocal axes of the conventional cell."]}, "run_times": {"relaxation_and_ground_state": ["The learned potential PET-OMat, first guess at the structure, which DFT may not use (18 atoms): 11 s on 4 vCPUs (AMD EPYC).", "r²SCAN+U+rVV10 single point, 10 runs (18 atoms, spin-polarised): from 23 s (12 k-points, light settings) to 74 s (32 k-points) on 4 vCPUs (Intel Xeon), summing to 6.3 min.", "r²SCAN+U+rVV10 single point, 16 runs (spin-polarised, light settings): from 13 s (18 atoms, 24 k-points) to 48 s (36 atoms, 12 k-points) on 16 vCPUs (Intel Xeon), summing to 5.7 min.", "r²SCAN+U+rVV10 search for the lowest filling of the orbitals, 3 runs (18 atoms, 9 k-points, spin-polarised, light settings): 54 s to 22 min each on 4 vCPUs (Intel Xeon), summing to 44 min.", "r²SCAN+U+rVV10 relaxation, 5 runs (18 atoms, spin-polarised): from 18 s (16 k-points, 3 steps) to 76 s (16 k-points, 10 steps) on 16 vCPUs (Intel Xeon), summing to 3.5 min.", "r²SCAN+U+rVV10 single point with band energies, 2 runs (18 atoms, 96 k-points, spin-polarised): 33 s (bands at 33 k-points) and 40 s (bands at 51 k-points) on 16 vCPUs (Intel Xeon).", "Together these used 6.1 vCPU-hours."]}}